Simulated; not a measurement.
{"formula": "BaLaMgRuO6", "space_group": "I-4", "property": "refractive index and optical absorption", "method": {"name": "r²SCAN by independent particles, moved to HSE06's gap, without excitons, local fields, phonons or spin–orbit coupling", "program": "dft", "known_error": "We have no test on magnets, and in our tests on 54 other crystals with direct gaps over 1.2 eV, it missed the refractive index measured below the gap by 3% on average."}, "notes": ["In a magnet one shift for all transitions is crude, and those within an ion's own shell, which colour many such crystals, are missing. r²SCAN misplaces the f levels of La, so the transitions from or to them are unreliable.", "The onsets share the error of HSE06's gap. In our one test on a magnet of a 4d or 5d metal HSE06's gap was about 2 eV wider than the measured one, and in 44 magnetic insulators of 3d metals it missed by 0.7 eV on average.", "The remaining notes are on the crystal's structure and ground state.", "r²SCAN can choose the wrong magnetic order, or give one to a crystal that really has none."], "caution": "Some of these results are doubtful; see the notes after them.", "values": {"refractive_index_at_long_wavelengths": 2.3, "electronic_permittivity": 5.27, "refractive_index_at_589_nm": 2.44, "birefringence_at_long_wavelengths": 0.025, "birefringence_at_589_nm": 0.042, "abbe_number": null, "onset_of_direct_absorption_at_1_per_μm_eV": 2.78, "onset_above_band_gap_eV": 0.3, "onset_of_direct_absorption_at_10_per_μm_eV": 2.99, "direct_absorption_at_589_nm_per_μm": 0, "efficiency_of_an_ideal_solar_cell_0.5_μm_thick_by_direct_absorption_percent": 7.0}, "structure": {"cell": {"a": 5.605, "c": 8.063}, "sites": [["Ba", "2a", 0, 0, 0], ["La", "2b", 0, 0, 0.5], ["Mg", "2c", 0, 0.5, 0.25], ["Ru", "2d", 0, 0.5, 0.75], ["O", "4f", 0, 0.5, 0.5074], ["O", "8g", 0.2007, 0.215, 0.7346]], "relaxed_in": "r²SCAN", "starting_structure": "a calculated one from the Materials Project"}, "ground_state": {"method": "r²SCAN", "program": "dft", "energy_above_hull_meV_per_atom": 14, "magnetic_order": "antiferromagnetic"}, "notes_on_the_results": {"notes": ["Every transition is moved up by 1.26 eV, which makes the least direct gap 2.59 eV, as in HSE06. The band gap in HSE06 is 2.48 eV, and without phonons nothing is absorbed between the two.", "The transition across r²SCAN's least direct gap is forbidden or nearly so: its Kane energy 2|p|²/m is under 0.01 eV. No transition at that point up to 3.0 eV higher has a mean Kane energy of 1 eV.", "Some polarisation reaches 1 per μm at 2.71 eV, and at 2.86 eV all of them do, a spread of 0.14 eV. By axis, it is first reached at 2.75 eV across c and 2.86 eV along c.", "Up to 10 eV, the mean ε₂, smoothed, has peaks of 4.3 at 3.1 eV, 5.0 at 4.2 eV, 5.0 at 7.4 eV and 5.2 at 9.0 eV.", "The mean index rises by 0.1773 from 656 to 486 nm, for an Abbe number of 8.1, which doesn't count, since the crystal absorbs at or near those wavelengths.", "Sunlight (AM1.5G) offers 6.5 mA/cm² above the band gap of 2.48 eV, of which a film 500 nm thick on a mirror, with no reflection at its front, absorbs 3.5 by direct transitions. With only the radiative loss of a perfect absorber with that gap, a film's efficiency would be 7.0%.", "The order of its spins splits polarisations that the given structure makes alike, so the spread of the onsets is unsure, and the birefringence may owe something to that order.", "The remaining notes are on the crystal's structure and ground state.", "Without a U, the gap in r²SCAN of a compound with moments on an open d shell can be several times too narrow.", "The ground state leaves out spin–orbit coupling, which is strong on Ru, and can change or remove the moments, and with them the order and any gap."]}, "run_times": {"this_property": ["HSE06 single point with band energies (20 atoms, 30 k-points, bands at 7 k-points, spin-polarised): 2.7 min on 16 vCPUs (Intel Xeon).", "r²SCAN single point with independent-particle optics, 2 runs (20 atoms, 150 k-points, spin-polarised): 2.6 min (1 k-point for the optics, 70 empty bands) and 38 min (101 empty bands) on 4 vCPUs (AMD EPYC).", "Together these used 3.4 vCPU-hours."]}}